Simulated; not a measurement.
{"formula": "PuCo2", "space_group": "Fd-3m", "property": "electric field gradients and quadrupole couplings", "method": {"name": "r²SCAN", "program": "dft", "known_error": "In our tests on 74 crystals, none a known magnet or with a U, 83 quadrupole couplings lay typically 10% from the measured ones, but small ones can be far off, and in four salts with nearly degenerate d orbitals Fe's Mössbauer splittings were mostly 1.6 to 3 times too large."}, "notes": ["The gradients are for atoms at rest. Vzz is the tensor's principal value of largest size. A coupling is the size of eQVzz/h, for the isotope's tabulated quadrupole moment Q (Stone, IAEA, INDC(NDS)-0833, 2021).", "Spin–orbit coupling is left out, which can move the gradients at and beside Pu. In our tests it moved some heavy elements' by next to nothing, and Bi's in Bi₂Se₃ by over half.", "The gradients are those of the magnetic state, whose order, uneven filling of the orbitals or slight distortion can give a site a gradient or an asymmetry that the structure's symmetry forbids. Where it makes a site's atoms differ, the largest is given. An NQR line leaves out the hyperfine field of that order, which would split it.", "The remaining notes are on the crystal's structure and ground state.", "r²SCAN puts the magnetic metals Cr, Fe and Co too low in energy beside many of their compounds, so one that has been made can seem unstable, most of all where that element is among its competing phases.", "A partly filled 5f shell has several states in r²SCAN, and a calculation can end in one that is up to 0.1 eV per atom above the lowest, with another gap and another ranking of the magnetic orders. In our tests, r²SCAN's volumes for metals with moments on plutonium ran from 6% too small to 10% too large.", "The ground state's moments on plutonium are the spins alone, without the orbital moments that spin–orbit coupling brings. The real moments on plutonium, and their order, may be quite different, and in many such metals they vanish.", "DFT can miss strong correlation in the 5f bands of plutonium, so the real states at the Fermi level may be quite different.", "r²SCAN can give a metal moments that are too large, or that the real one lacks, and can choose the wrong order."], "values": {"sites": {"Pu": {"Vzz_1e21_V_per_m2": 0.0}, "Co": {"Vzz_1e21_V_per_m2": -3.96, "asymmetry": 0.0, "Vzz_axis": "along ⟨111⟩", "isotope": "59Co", "quadrupole_coupling_size_MHz": 40.2, "highest_NQR_line_MHz": 8.61}}}, "structure": {"origin_choice": 2, "cell": {"a": 7.143}, "sites": [["Pu", "8a", 0.125, 0.125, 0.125], ["Co", "16d", 0.5, 0.5, 0.5]], "relaxed_in": "r²SCAN", "starting_structure": "a measured one from the Crystallography Open Database"}, "ground_state": {"method": "r²SCAN", "program": "dft", "energy_above_hull_meV_per_atom": 7, "magnetic_order": "ferrimagnetic"}, "notes_on_the_results": {"notes": ["Among the atoms of Co, Vzz lies along 4 different directions.", "By Löwdin's projections, Co's d orbitals hold 7.75 electrons, and dxy + dx²−y² − (dxz + dyz)/2 − dz² is +0.05, with z along the axis of Vzz. These counts move charge from anions to cations, so they compare only between sites with like neighbours, and to about 0.03 electron. A positive imbalance makes Vzz more positive, but uneven p orbitals, which aren't counted, often outweigh it."]}, "run_times": {"this_property": ["r²SCAN single point with electric field gradients (6 atoms, 16×16×16 k-mesh, spin-polarised): 33 s on 16 vCPUs (AMD EPYC).", "r²SCAN single point with electric field gradients (6 atoms, 13×13×13 k-mesh, spin-polarised): 60 s on 4 vCPUs (AMD EPYC).", "r²SCAN single point (6 atoms, 1,024 k-points, spin-polarised): 33 s on 4 vCPUs (AMD EPYC).", "Together these used 15 vCPU-minutes."]}}